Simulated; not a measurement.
{"formula": "CsLiSnSe2", "space_group": "C2/m", "property": "band gap", "method": {"name": "HSE06, without phonons or spin–orbit coupling, but for the values that name the coupling", "program": "dft", "known_error": "In our tests on 150 semiconductors to which it gave 1 to 4 eV, HSE06 missed the measured gap by 0.3 eV on average, and was up to about 1 eV too narrow in ionic ones."}, "notes": ["The change that spin–orbit coupling makes to the gap is from HSE06 made self-consistent with it.", "Coordinates of k are in the reciprocal axes of the conventional cell."], "structure": {"cell": {"a": 15.865, "b": 4.239, "c": 9.85, "beta": 93.32}, "sites": [["Cs", "4i", 0.1465, 0, 0.3062], ["Li", "4i", 0.2015, 0, 0.9297], ["Sn", "4i", 0.4307, 0, 0.234], ["Se", "4i", 0.163, 0, 0.6727], ["Se", "4i", 0.3629, 0, 0.9858]], "relaxed_in": "r²SCAN+rVV10", "starting_structure": "a calculated one from the Alexandria database"}, "values": {"band_gap_eV": 1.88, "gap_type": "direct", "valence_top_at": "zone-boundary point k = (1, 0, 0)", "conduction_bottom_at": "zone-boundary point k = (1, 0, 0)", "least_direct_gap_eV": 1.88, "band_gap_with_spin_orbit_eV": 1.83, "least_direct_gap_with_spin_orbit_eV": 1.83}, "ground_state": {"method": "r²SCAN+rVV10", "program": "dft", "energy_above_hull_meV_per_atom": 73, "band_gap_eV": 1.54, "band_gap_with_spin_orbit_eV": 1.5, "magnetic_order": "none"}, "run_times": {"this_property": ["HSE06 single point with band energies, 2 runs (10 atoms): 16 s (15 k-points, bands at 1 k-point) and 32 s (36 k-points, bands at 3 k-points) on 16 vCPUs (Intel Xeon).", "HSE06+SOC single point with band energies (10 atoms, 15 k-points, bands at 1 k-point): 92 s on 16 vCPUs (Intel Xeon).", "Together these used 37 vCPU-minutes."]}}